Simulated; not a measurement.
{"formula": "LaAuSn", "space_group": "P6_3/mmc", "property": "Bader charges", "method": {"name": "r²SCAN, with Bader's analysis of the density", "program": "our DFT code", "known_error": "In our tests on over 100 crystals, our DFT code's and VASP's mean charges of an element differed by 0.01 e in the median, and by about 0.3 e at most, in perchlorates, where our DFT code's match a calculation with all the electrons."}, "notes": ["A Bader charge is not an oxidation state: in a salt it's usually smaller, and in an alloy it also counts how the atoms share the space.", "Our own script averages the atoms' charges, and gives any maximum of the density on a bond between two like atoms of a non-metal or metalloid to those atoms.", "Electrons between the atoms, as in an electride, count as an atom's unless the density has a maximum there.", "The values leave out spin–orbit coupling."], "values": {"mean_charges_e": {"La": 1.62, "Au": -1.15, "Sn": -0.47}, "mean_basin_volumes_Å3": {"La": 23.5, "Au": 28.5, "Sn": 28.8}}, "structure": {"cell": {"a": 4.716, "c": 8.384}, "sites": [["La", "2a", 0, 0, 0], ["Au", "2c", "1/3", "2/3", 0.25], ["Sn", "2d", "1/3", "2/3", 0.75]], "relaxed_in": "r²SCAN", "starting_structure": "a calculated one from the Open Quantum Materials Database"}, "ground_state": {"method": "r²SCAN", "program": "our DFT code", "energy_above_hull_meV_per_atom": 18, "magnetic_order": "none"}, "notes_on_the_results": {"notes": ["The remaining notes are on the crystal's structure and ground state.", "The crystal lies 18 meV per atom above another structure of this formula, one from the Materials Project in space group P6_3mc."]}, "run_times": {"this_property": ["Our DFT code, r²SCAN single point with Bader charges (6 atoms, 726 k-points): 41 s on 4 vCPUs (Intel Xeon)."]}}